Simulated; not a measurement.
{"formula": "AgCuAl2Se4", "space_group": "I-42m", "property": "point defect", "of": {"defect": "interstitial H"}, "method": {"name": "HSE06 supercell at one k-point, with the atoms held where r²SCAN left them after a search in PBEsol, and corrected for its size", "program": "VASP 6.6.1, with our DFT code for the band gap and the permittivities, and pydefect 0.10.1 for the correction", "known_error": "Hydrogen's levels were 0.09 eV from measured ones on average in eight semiconductors."}, "notes": ["Charges from +1 to −1 were calculated, in a supercell of 48 atoms whose images lie 10.6 Å apart. There, at one mean-value k-point, away from Γ, VASP relaxed eleven defect structures with PBEsol, and then, with r²SCAN, the best at each charge that the defect held. A relaxation stops, often at its first step in the second functional, once it is predicted to gain under 4 meV more in the first or 8 meV in the second, and that gain is counted. One that runs out of steps may have up to 50 meV left. The size correction (after Kumagai and Oba) uses a static permittivity of 8.3 to 8.9 by axis.", "Only its likeliest places were calculated, so a lower one may have been missed. Only the nearest neighbours are listed, so longer bonds may be left out.", "The remaining notes are on the crystal's structure and ground state.", "r²SCAN puts Cu's and Ag's filled d levels too high, so such a compound's gap is typically 0.6 to 1.1 eV too narrow, and can close."], "structure": {"cell": {"a": 5.595, "c": 11.775}, "sites": [["Ag", "2a", 0, 0, 0], ["Cu", "2b", 0, 0, 0.5], ["Al", "4d", 0, 0.5, 0.25], ["Se", "8i", 0.2346, 0.2346, 0.368]], "relaxed_in": "r²SCAN", "starting_structure": "a calculated one from the Alexandria database"}, "values": {"host_band_gap_eV": 1.75, "stable_charges": [1, -1], "transition_levels": [{"charges": "+1/-1", "above_valence_band_eV": 0.86, "below_conduction_band_eV": 0.89}]}, "ground_state": {"method": "r²SCAN", "program": "our DFT code", "energy_above_hull_meV_per_atom": 34, "magnetic_order": "none"}, "notes_on_the_results": {"notes": ["VASP then ran HSE06 on two of the defect's structures and on the perfect cell, with the atoms held. Those are the states that were stable in r²SCAN or might become so, and the hybrid hasn't tested any other charge. The valence-band top is the perfect cell's highest level, moved by r²SCAN's step from its k-point to the true top, and the gap of 1.7 eV is HSE06's by our DFT code.", "As the Fermi level rises through the gap, the defect's charge goes from +1 to −1. (+1/−1) lies 0.86 eV above the valence-band top and 0.89 eV below the conduction-band bottom. It takes more than one electron at once (negative U), and there the charge 0 lies 0.72 eV higher by a hydrogen-like estimate.", "Counting from the valence-band top, the study from r²SCAN's energies, in the same gap, has (+1/−1) at 0.83 eV.", "At a charge of +1, it has 1 Se at 1.54 Å. At a charge of −1, it has 2 Al at 1.74 Å."]}, "run_times": {"this_property": ["Our DFT code, r²SCAN single point (8 atoms, 75 k-points): 11 s on 4 vCPUs (Intel Xeon Platinum 8488C).", "Our DFT code, HSE06 single point (8 atoms, 75 k-points): 35 s on 16 vCPUs (Intel Xeon).", "Our DFT code, r²SCAN single point with band energies (8 atoms, 147 k-points, bands at 4 k-points): 12 s on 4 vCPUs (Intel Xeon).", "Our DFT code, r²SCAN DFPT Γ-point phonons, permittivity and Born charges with their ground state (8 atoms, 147 k-points, 8×8×8 k-mesh for the density and further k-points of its own for the field's response): 3.2 min on 4 vCPUs (Intel Xeon 6975P-C).", "pydefect, finite-size charge corrections, 13 runs: 2 to 3 s each on 4 vCPUs (Intel Xeon), summing to 30 s.", "Its runs, timed or not, include those on the perfect crystal, and the semilocal search for the defect's structures."]}}